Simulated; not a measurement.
{"property": "binding of a point defect to a dislocation", "host": "GaP", "host_structure": "zinc-blende", "dislocation": "perfect 60° dislocation", "burgers_vector": "1/2⟨110⟩, 3.86 Å long", "line": "⟨110⟩", "glide_plane": "{111}", "core": "Ga core", "form": "glide set, with a 5/7 ring and a single period (rings as seen along the line)", "defect": "interstitial Ni", "series": ["Interstitials at the perfect 60° dislocation (Ga core) in GaP, by defect", "Interstitial Ni at the dislocations of GaP, by dislocation"], "definition": "The defect's energy in the perfect crystal less that at its best place found at the core, each over the same cell without it, so that a positive value means attraction. The defect is defined by the atoms added and removed, and may take any shape. The main value has the Fermi level at the middle of each method's own gap, and on each side the charge that HSE06 makes stable there, among those found. The cores' own bands keep their filling.", "cell": "A periodic cell of 576 atoms, 15.4 Å long along the line, has two straight dislocations of opposite sign. Each lies 19 Å from the nearest other, and the cell was strained to cancel its mean stress, except along the line. They were begun undissociated, and the cell is too small for widely split partials. The two cores are chemically unlike, and can carry opposite charges, which shifts each one's electrostatic potential. One dislocation takes the defect.", "method": "Plane-wave PAW DFT in our DFT code, at 0 K, with no vibrations or spin–orbit coupling. Every run has a cutoff of 330 eV (the middle of its fade, and below the program's default for many elements) and Gaussian smearing of 0.01 eV. r²SCAN relaxed the structures, at its own lattice. The values in HSE06 and a dielectric-dependent r²SCAN hybrid (10.7% exact exchange, which is 1/ε∞ in r²SCAN) are single points on those. Each supercell's energy follows our DFT code's search for lower electronic states, magnetic ones included. The reference is a perfect supercell of 576 atoms with the same length along the line. Forces are under 0.02 eV/Å, at the k-point (¼, ¼, ¼). Charged cells have Kumagai and Oba's correction, with r²SCAN's static permittivity (a mean of 11.4), and the two cells are aligned by the potential at the atoms farthest from the cores. A charge counts only where our own test finds its carriers bound to the defect, and not spread through the cell or along a core. A carrier that only a hybrid's own relaxation would trap is missed.", "search": "At the core the learned potential PET-OMat made 96 relaxations, from unlike hollows and other places and from random leaps. At each charge of the main search another learned potential relaxed 76 starts. In 160 more in all, the interstitial had changed places with a near atom. DFT relaxed 27 structures: the lowest of those, and at other charges its own lowest and some with a bond opened, and some for their likeness to the crystal's best. The perfect crystal was searched likewise, with 13 in DFT.", "known_errors": "This kind of calculation missed its small check against measurements. In Si, r²SCAN binds neutral O 44% and neutral B 90% more strongly than measured, and neutral Au 53% more weakly, though measurements average over sites. A weaker check of sites, mostly against images of nitride alloys, passed with 9 of 10: in eight cases in GaN, AlN and diamond (four from one experiment) r²SCAN puts the solute on the observed side of the core, as its size alone would, and in GaN it picks the dislocation that gathers more Al, but not the one that gathers more Mg. Binding energies in other hosts, and the charge levels, are unchecked. In 15 repeats, a cell with 1.8 times the atoms changed r²SCAN's binding by 0.025 eV (3%) on average, and by up to 0.08 eV (20%) for a charged dopant in GaAs. In 5, a longer line changed it by 0.016 eV (1%) on average. In 29 random cases, two searches from different seeds, one twice as wide and neither with exchanges of atoms, gave main values within 0.05 eV in 25. For a vacancy and an interstitial in SiC they differed by 0.6 and 0.7 eV (19 and 66%). In 6 cases the energy at some charge differed by over 0.1 eV, so the other charges and the levels are less sure. On 67 bindings in 14 semiconductors, r²SCAN in VASP differed by 0.024 eV (2%) on average, and at most by 0.18 eV (43%), for Cu in InP. That leaves out five in which VASP ended in another spin state, and those in which it gave no value. In 58 tests of r²SCAN, PBEsol and RPBE on small cells, these settings gave forces within 0.5% of those at 600 eV with the default cores.", "charge": {"at_the_core": 0, "in_the_perfect_crystal": 0}, "binding_energy_eV": {"r²SCAN": 0.76, "HSE06": 0.67, "dielectric-dependent r²SCAN hybrid": 0.7}, "agreement": "All find attraction. They span 0.09 eV, or 13% of their mean size.", "by_charge": {"+2": {"r²SCAN at the core": "changes the other dislocation's bonds, probably by passing carriers to it", "r²SCAN in the perfect crystal": "leaves holes in a band"}, "+1": {"r²SCAN at the core": "3 P + 3 Ga at 2.20–2.71 Å, 1.0 μB, but not stable while the clean core is neutral, so the core itself may hold these carriers", "r²SCAN in the perfect crystal": "3 P + 3 Ga at 2.24–2.48 Å, 1.0 μB"}, "0": {"r²SCAN at the core": "2 P + 4 Ga at 2.36–2.53 Å, 0.0 μB", "r²SCAN in the perfect crystal": "3 P + 3 Ga at 2.26–2.43 Å, 0.0 μB", "binding_eV": {"r²SCAN": 0.76, "HSE06": 0.67}}, "−1": {"r²SCAN at the core": "2 P + 4 Ga at 2.30–2.51 Å, 1.0 μB", "r²SCAN in the perfect crystal": "3 P + 1 Ga at 2.17–2.28 Å, 1.0 μB, and metastable, as freeing carriers to a band gains 0.97 eV"}, "−2": {"r²SCAN at the core": "3 P + 2 Ga at 2.17–2.30 Å, 0.0 μB, but not stable while the clean core is neutral, so the core itself may hold these carriers", "r²SCAN in the perfect crystal": "3 P + 1 Ga at 2.14–2.24 Å, 0.0 μB, and metastable, as freeing carriers to a band gains 0.79 eV"}}, "charge_levels": {"about": "Transitions between the charges that count, in eV above the perfect crystal's valence edge, so with no shallow, hydrogen-like ones. HSE06 has only the charges that r²SCAN makes stable in or near its gap, at the core or in the crystal. The core's are given only within the window in which the clean core stays neutral, as judged by the clean array's bands and by opening or forming a bond to trap two carriers, with like trials of one. Here it's narrowed by a deeper trap, which separate runs found by relaxing a guest's charged form without the guest.", "r²SCAN": {"crystal's_gap": 1.85, "in_the_perfect_crystal": {"+1/0": 0.22}, "window": [0.22, 1.11], "at_the_core": {"0/−1": 0.9}, "binding_eV_with_the_Fermi_level_at_the_window's_ends": [0.76, 0.97]}, "HSE06": {"crystal's_gap": 2.23, "in_the_perfect_crystal": {"+1/0": 0.7}, "window": [0.28, 1.47], "at_the_core": {"0/−1": 1.21}, "binding_eV_with_the_Fermi_level_at_the_window's_ends": [0.25, 0.92]}}, "by_place": {"about": "r²SCAN's binding at each unlike place that it relaxed, with the charge 0 there and in the perfect crystal.", "columns": ["x from the core's middle (Å)", "y", "the clean site's volume (% over the crystal's)", "nearest atoms", "binding (eV)"], "rows": [[1.0, -0.8, 10.8, "2 P + 4 Ga at 2.36–2.53 Å", 0.76], [0.9, 1.1, 5.5, "2 P + 4 Ga at 2.26–2.53 Å", 0.71], [-1.2, -0.6, 7.6, "3 P + 4 Ga at 2.22–2.74 Å", 0.48], [4.2, -0.1, 0.2, "3 P + 3 Ga at 2.23–2.48 Å", 0.45], [-2.9, -3.1, 7.5, "2 P + 3 Ga at 2.18–2.66 Å", 0.24], [-3.4, -4.2, 4.0, "3 P + 3 Ga at 2.20–2.68 Å", 0.21]]}, "structures_in_r²SCAN": {"about": "Of the main states. Atoms are given in Å from the guest, with z along the line, and at the core y normal to {111}. The crystal's nearest neighbours are 2.36 Å apart. An interstitial's clean site is the six nearest atoms of the clean cell. A Löwdin charge depends on its basis, and suits only a comparison of the two places.", "clean_core": {"period_ang": 3.86, "in_7.71_ang_of_line": {"rings_of_3_4_5_or_7_atoms": {"5": 2, "7": 6}, "atoms_without_their_four_usual_neighbours": {"Ga bonded to 1 Ga and 2 P": 2, "Ga bonded to 1 Ga and 3 P": 2}}, "shortest_and_longest_bonds_ang": {"Ga–P": [2.28, 2.56], "Ga–Ga": [2.41, 2.41]}, "least_and_greatest_bond_angle_deg": [93, 143]}, "at_the_core": {"ang_from_the_core's_middle": 1.3, "side": "away from the extra half-plane (stretched)", "clean_site's_Voronoi_volume_percent_over_the_crystal's": 10.8, "electron's_potential_energy_at_the_clean_site_over_the_far_atoms'_eV": -0.19, "nearest_atoms": "2 P + 4 Ga at 2.36–2.53 Å", "host_atoms_that_moved_over_0.3_bonds": 0, "Lowdin_charge_e": 0.57, "moment_added_to_the_cell_muB": 0.0, "atoms": ["Ni 0.00 0.00 0.00", "P -1.17 -2.05 0.11", "Ga 1.65 -1.67 0.51", "P 2.21 0.64 0.77", "Ga 1.35 1.65 -1.15", "Ga -1.10 1.62 1.56", "Ga -1.20 1.60 -1.54", "Ga 1.10 1.61 2.63", "Ga -2.54 -1.68 -1.85", "Ga -2.51 -1.64 2.01", "P -3.17 0.66 1.75", "P 2.00 0.64 -3.17", "P -3.17 0.62 -2.14", "P 2.52 -2.56 -1.47", "Ga 1.34 -1.69 -3.36"]}, "in_the_perfect_crystal": {"nearest_atoms": "3 P + 3 Ga at 2.26–2.43 Å", "host_atoms_that_moved_over_0.3_bonds": 0, "Lowdin_charge_e": 0.52, "moment_added_to_the_cell_muB": 0.0, "relaxation_volume_from_the_cell's_pressure_ang3": 6.0, "atoms": ["Ni 0.00 0.00 0.00", "P -0.36 1.07 1.96", "P -0.36 1.07 -1.96", "P 0.77 -2.12 0.00", "Ga -0.40 -1.35 1.98", "Ga -1.55 1.87 0.00", "Ga -0.40 -1.35 -1.98", "P 2.96 1.05 0.00", "Ga 1.87 1.85 1.94", "Ga 1.87 1.85 -1.94", "Ga 2.99 -1.32 0.00", "P -2.62 -2.12 1.94", "P -2.62 -2.12 -1.94", "P -3.74 1.05 0.00", "Ga -3.71 -1.31 0.00"]}}, "run_times": ["r²SCAN relaxation of the host alone in the dipole's cell, with a search for lower electronic states, in our DFT code (576 atoms): 45 s on one H100.", "a search of a defect's sites and shapes, with the learned potential PET-OMat, 2 runs (576 atoms): 198 to 652 s each on 16 vCPUs (AMD EPYC).", "r²SCAN relaxation of the defect in the dipole's cell, with a search for lower electronic states, in our DFT code, 27 runs (577 atoms): 71 to 221 s each on one H100.", "relaxations with a learned potential, and not DFT, 14 runs (577 atoms): 7 to 32 s each on one shared H100.", "r²SCAN relaxation of the host after the guest has left, in the dipole's cell, with a search for lower electronic states, in our DFT code, 2 runs (576 atoms): 53 to 69 s each on one H100.", "HSE06 single point of the defect in the dipole's cell, with a search for lower electronic states, in our DFT code, 5 runs (577 atoms): 133 to 216 s each on one H100.", "HSE06 single point of the host alone in the dipole's cell, with a search for lower electronic states, in our DFT code (576 atoms): 85 s on one H100.", "r²SCAN relaxation of carriers that the clean core traps, in the dipole's cell, with a search for lower electronic states, in our DFT code, 6 runs (576 atoms): 64 to 160 s each on one H100.", "HSE06 single point of carriers that the clean core traps, in the dipole's cell, with a search for lower electronic states, in our DFT code, 2 runs (576 atoms): 90 to 91 s each on one H100.", "dielectric-dependent r²SCAN hybrid single point of the defect in the dipole's cell, with a search for lower electronic states, in our DFT code (577 atoms): 238 s on one H100.", "dielectric-dependent r²SCAN hybrid single point of the host alone in the dipole's cell, with a search for lower electronic states, in our DFT code (576 atoms): 116 s on one H100.", "r²SCAN relaxation of the host alone in the perfect supercell, with a search for lower electronic states, in our DFT code (576 atoms): 35 s on one H200.", "r²SCAN relaxation of the defect in the perfect supercell, with a search for lower electronic states, in our DFT code, 9 runs (577 atoms): 55 to 175 s each on one H200.", "r²SCAN relaxation of the defect in the perfect supercell, with a search for lower electronic states, in our DFT code, 4 runs (577 atoms): 59 to 118 s each on one H100.", "HSE06 single point of the defect in the perfect supercell, with a search for lower electronic states, in our DFT code, 2 runs (577 atoms): 114 to 336 s each on one H200.", "HSE06 single point of the host alone in the perfect supercell, with a search for lower electronic states, in our DFT code (576 atoms): 79 s on one H200.", "dielectric-dependent r²SCAN hybrid single point of the defect in the perfect supercell, with a search for lower electronic states, in our DFT code (577 atoms): 140 s on one H200.", "dielectric-dependent r²SCAN hybrid single point of the host alone in the perfect supercell, with a search for lower electronic states, in our DFT code (576 atoms): 112 s on one H200."]}